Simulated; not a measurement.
{"material": "amorphous P₀.₉Hf₀.₁O₂.₄₅ on 4H-SiC", "family": "amorphous insulators on GaN and silicon carbide", "design": {"channel": "4H-SiC", "host": "P", "guest": "Hf", "share": 0.1, "nitrogen": 0}, "what": "one cell of amorphous P₀.₉Hf₀.₁O₂.₄₅", "formula": "Hf3O76P28", "method": "Quenched from the melt with the learned potential PET-MAD, which also gave the vibrations, and relaxed with its cell in r²SCAN (our DFT code). The gap with vibrations is from one snapshot, so its difference from the gap at rest is noisy. A gap is at Γ. It passes over one filled level for every 20 anions, and up to as many empty ones that are spread over fewer than ten atoms. The optical permittivity is from r²SCAN in VASP.", "check_against_measurements": {"summary": "Barriers for holes were compared with 18 photoemission values from three groups, mostly of simple oxides on GaN. A change of insulator within one group's values was 0.63 eV off, against 1.03 eV for predicting no change, but among the metal oxides alone it was hardly better than predicting no change. Barriers for electrons failed the same check (1.6 eV off, no better than no change), and oxynitrides, the interface's own dipole and the other properties are unchecked.", "properties": {"barrier for holes": {"bar": "missed, with an error in a change of 0.63 eV, where 0.5 was allowed and predicting no change gives 1.03", "least_change_taken_as_resolved": "0.65 eV"}}, "failed": {"barrier for electrons": "an error in a change of 1.63 eV, against a bar of 0.50 and 1.60 for predicting no change"}}, "known_limit": "Against 12 measured cases on GaN and SiC, ten of this method's conduction edges were within about 0.8 eV, as often high as low. MgO's was about 3 eV too low, and that of an oxide of Al and Ti 1.5 eV too high. So a change in the barrier for electrons between insulators was no better than predicting none.", "caveats": ["By our own rule, a cell is partly crystallised if its cations' strongest Bragg peak is over half a perfect crystal's. Glassy ones have 0.15 to 0.4 of it, and some lie between.", "The hybrid's gaps of these glasses can miss those of real films by about 2 eV either way. Silica's is 9.9 eV against a measured 8.9 (Afanas'ev and Stesmans, 2000), and MgO's barriers on GaN are 2.3 eV for holes and 0.1 for electrons, against a measured 1.2 and 2.8 (Supardan and colleagues, 2019)."], "quench_ps": 14.1, "partly_crystallised": false, "density_g_cm3": 2.448, "optical_permittivity_zz": 2.172, "gap_ev": {"r2scan": 5.395, "hse06": 6.575, "dielectric_dependent_pbe0": 9.629, "dielectric_dependent_pbe0_with_vibrations": 8.79}, "cations": {"Hf": {"anions_around": 6.333, "median_bond_angstrom": 2.091}, "P": {"anions_around": 4.0, "median_bond_angstrom": 1.557}}, "largest_force_left_ev_angstrom": 0.041, "structure_from_learned_potential": {"lattice_angstrom": [[12.661, 0.0, 0.0], [0.0, 12.661, 0.0], [0.0, 0.0, 12.661]], "sites_fractional": [["P", 0.4194, 0.0921, 0.8116], ["P", 0.0379, 0.5758, 0.2078], ["Hf", 0.5153, 0.7379, 0.5651], ["O", 0.5379, 0.0292, 0.5668], ["O", 0.4419, 0.1408, 0.9198], ["O", 0.8487, 0.64, 0.0251], ["O", 0.2799, 0.4131, 0.3527], ["P", 0.5193, 0.5282, 0.1756], ["O", 0.2378, 0.8554, 0.3879], ["O", 0.4406, 0.1111, 0.2062], ["O", 0.7733, 0.2863, 0.9132], ["O", 0.238, 0.7001, 0.9695], ["O", 0.4676, 0.3371, 0.678], ["O", 0.1334, 0.6398, 0.7786], ["O", 0.3077, 0.5053, 0.7112], ["O", 0.312, 0.9384, 0.6782], ["O", 0.8922, 0.3927, 0.5526], ["O", 0.7954, 0.2421, 0.4742], ["O", 0.5937, 0.4648, 0.7712], ["P", 0.6777, 0.3598, 0.2014], ["O", 0.7691, 0.2861, 0.665], ["P", 0.012, 0.4119, 0.7874], ["O", 0.2694, 0.1703, 0.0948], ["O", 0.6814, 0.0003, 0.4207], ["O", 0.4178, 0.8411, 0.4845], ["O", 0.0734, 0.5639, 0.0924], ["P", 0.8462, 0.6976, 0.1394], ["P", 0.3317, 0.1794, 0.1894], ["O", 0.595, 0.617, 0.643], ["Hf", 0.4652, 0.1857, 0.5626], ["P", 0.2527, 0.0567, 0.6736], ["O", 0.0082, 0.7249, 0.9449], ["O", 0.4174, 0.4339, 0.8493], ["O", 0.7978, 0.171, 0.0875], ["O", 0.4312, 0.7714, 0.985], ["O", 0.4849, 0.1362, 0.7254], ["P", 0.3433, 0.7304, 0.9249], ["O", 0.1407, 0.0475, 0.672], ["O", 0.734, 0.4787, 0.6341], ["P", 0.8223, 0.3959, 0.6525], ["P", 0.5204, 0.2336, 0.9639], ["O", 0.6256, 0.2881, 0.2742], ["O", 0.0139, 0.4861, 0.882], ["O", 0.5889, 0.8184, 0.304], ["P", 0.9134, 0.2885, 0.4763], ["P", 0.5066, 0.3806, 0.779], ["O", 0.7497, 0.6898, 0.1998], ["P", 0.8757, 0.4397, 0.3032], ["O", 0.4881, 0.5283, 0.0655], ["O", 0.748, 0.0932, 0.6101], ["P", 0.7297, 0.2009, 0.5737], ["O", 0.3191, 0.116, 0.5928], ["O", 0.8302, 0.7976, 0.882], ["O", 0.83, 0.5186, 0.3721], ["O", 0.9683, 0.4684, 0.2262], ["P", 0.3299, 0.4095, 0.2388], ["P", 0.4016, 0.0702, 0.3193], ["O", 0.2624, 0.4441, 0.154], ["O", 0.3971, 0.7547, 0.3098], ["O", 0.4023, 0.9503, 0.319], ["O", 0.4624, 0.2951, 0.0409], ["O", 0.2874, 0.12, 0.297], ["O", 0.5288, 0.6401, 0.2265], ["P", 0.6679, 0.5555, 0.7159], ["O", 0.7995, 0.3821, 0.2239], ["P", 0.6242, 0.9675, 0.5137], ["P", 0.8906, 0.7495, 0.9659], ["O", 0.0423, 0.3023, 0.7928], ["O", 0.4704, 0.8187, 0.7061], ["O", 0.3884, 0.3057, 0.4825], ["O", 0.885, 0.426, 0.7493], ["O", 0.6291, 0.4774, 0.2047], ["P", 0.2983, 0.5693, 0.6034], ["O", 0.7331, 0.6057, 0.7944], ["P", 0.3288, 0.5187, 0.8332], ["Hf", 0.1064, 0.6029, 0.9433], ["O", 0.3122, 0.813, 0.828], ["P", 0.5233, 0.7255, 0.3166], ["O", 0.2376, 0.4949, 0.9005], ["P", 0.3513, 0.8457, 0.383], ["O", 0.4395, 0.4678, 0.2554], ["O", 0.8842, 0.8054, 0.0833], ["O", 0.2988, 0.1018, 0.7888], ["O", 0.1811, 0.5955, 0.5904], ["P", 0.0815, 0.6001, 0.6778], ["O", 0.338, 0.4925, 0.5179], ["O", 0.3671, 0.289, 0.2341], ["P", 0.2925, 0.378, 0.4732], ["O", 0.1932, 0.3515, 0.523], ["O", 0.5321, 0.6669, 0.4245], ["O", 0.5499, 0.2964, 0.8559], ["O", 0.3703, 0.6617, 0.6046], ["O", 0.4377, 0.9694, 0.8284], ["O", 0.4554, 0.1206, 0.41], ["O", 0.9914, 0.6504, 0.6292], ["P", 0.7424, 0.2398, 0.0142], ["O", 0.0686, 0.4741, 0.693], ["O", 0.629, 0.8551, 0.556], ["P", 0.3852, 0.8803, 0.7565], ["O", 0.1155, 0.5924, 0.29], ["O", 0.994, 0.2186, 0.5144], ["O", 0.6821, 0.3377, 0.0809], ["O", 0.617, 0.2351, 0.5498], ["O", 0.9476, 0.6637, 0.2053], ["O", 0.9278, 0.3398, 0.3654], ["O", 0.3806, 0.6285, 0.8496], ["O", 0.6219, 0.1746, 0.9877]]}, "structure_after_r2scan": {"lattice_angstrom": [[11.54, 0.476, -0.154], [0.476, 12.385, 0.107], [-0.154, 0.107, 12.45]], "sites_fractional": [["P", 0.4495, 0.0846, 0.8417], ["P", 0.0525, 0.5951, 0.2028], ["Hf", 0.538, 0.745, 0.558], ["O", 0.5389, 0.0298, 0.5775], ["O", 0.5043, 0.1219, 0.9469], ["O", 0.7975, 0.6418, 0.0556], ["O", 0.2654, 0.4138, 0.3414], ["P", 0.4875, 0.5428, 0.1592], ["O", 0.1917, 0.8217, 0.4756], ["O", 0.4171, 0.0765, 0.2482], ["O", 0.8371, 0.282, 0.9167], ["O", 0.2143, 0.7077, 0.9592], ["O", 0.4894, 0.3284, 0.68], ["O", 0.1006, 0.6521, 0.7679], ["O", 0.31, 0.5113, 0.7077], ["O", 0.3176, 0.9692, 0.6978], ["O", 0.9323, 0.3305, 0.5356], ["O", 0.8156, 0.2015, 0.4407], ["O", 0.6189, 0.4597, 0.768], ["P", 0.7049, 0.4019, 0.1847], ["O", 0.8007, 0.2234, 0.6389], ["P", 0.0448, 0.4113, 0.7672], ["O", 0.2925, 0.1605, 0.0802], ["O", 0.6317, 0.0045, 0.3931], ["O", 0.4094, 0.8535, 0.4959], ["O", 0.0506, 0.5678, 0.0836], ["P", 0.8149, 0.7112, 0.163], ["P", 0.3254, 0.168, 0.1917], ["O", 0.629, 0.6017, 0.623], ["Hf", 0.452, 0.1789, 0.5802], ["P", 0.2435, 0.0878, 0.726], ["O", 0.9435, 0.7177, 0.932], ["O", 0.434, 0.4299, 0.851], ["O", 0.8757, 0.2176, 0.1196], ["O", 0.4228, 0.768, 0.001], ["O", 0.503, 0.1292, 0.7458], ["P", 0.3346, 0.7328, 0.9285], ["O", 0.1218, 0.0771, 0.74], ["O", 0.7559, 0.4252, 0.619], ["P", 0.8558, 0.3355, 0.6348], ["P", 0.5667, 0.2308, 0.9796], ["O", 0.6703, 0.3246, 0.2639], ["O", 0.011, 0.4745, 0.8663], ["O", 0.5072, 0.8463, 0.2627], ["P", 0.9439, 0.246, 0.4369], ["P", 0.5322, 0.3722, 0.7817], ["O", 0.7235, 0.7169, 0.2401], ["P", 0.905, 0.4518, 0.3164], ["O", 0.4402, 0.5433, 0.0505], ["O", 0.7509, 0.0465, 0.5599], ["P", 0.7396, 0.1683, 0.5363], ["O", 0.2932, 0.1621, 0.6446], ["O", 0.7292, 0.787, 0.9024], ["O", 0.8581, 0.5065, 0.4093], ["O", 0.0198, 0.4861, 0.2669], ["P", 0.3202, 0.3969, 0.228], ["P", 0.3318, 0.0592, 0.3456], ["O", 0.2398, 0.4214, 0.1389], ["O", 0.3422, 0.7491, 0.3415], ["O", 0.2866, 0.947, 0.3466], ["O", 0.4923, 0.2994, 0.0461], ["O", 0.234, 0.1393, 0.2849], ["O", 0.4722, 0.651, 0.2189], ["P", 0.7063, 0.5274, 0.696], ["O", 0.8244, 0.454, 0.2124], ["P", 0.6342, 0.9775, 0.5072], ["P", 0.8221, 0.7452, 0.9756], ["O", 0.146, 0.3342, 0.7665], ["O", 0.4826, 0.818, 0.7066], ["O", 0.3817, 0.3042, 0.4827], ["O", 0.9269, 0.3465, 0.7359], ["O", 0.6215, 0.5105, 0.1731], ["P", 0.2983, 0.5787, 0.5969], ["O", 0.7978, 0.5635, 0.7641], ["P", 0.334, 0.5215, 0.8324], ["Hf", 0.0802, 0.6072, 0.93], ["O", 0.3098, 0.8227, 0.8299], ["P", 0.4774, 0.7432, 0.3052], ["O", 0.2355, 0.5007, 0.8993], ["P", 0.3007, 0.8377, 0.4257], ["O", 0.4332, 0.4599, 0.2402], ["O", 0.8395, 0.8132, 0.0873], ["O", 0.3147, 0.1109, 0.8396], ["O", 0.1698, 0.6166, 0.5833], ["P", 0.0522, 0.6229, 0.6584], ["O", 0.3314, 0.497, 0.5084], ["O", 0.375, 0.2746, 0.2358], ["P", 0.278, 0.3857, 0.4662], ["O", 0.1657, 0.371, 0.5112], ["O", 0.5416, 0.691, 0.4069], ["O", 0.5887, 0.2856, 0.8621], ["O", 0.3835, 0.6615, 0.5971], ["O", 0.4647, 0.9568, 0.8497], ["O", 0.3726, 0.0966, 0.4503], ["O", 0.9585, 0.6847, 0.6013], ["P", 0.8057, 0.2603, 0.0273], ["O", 0.0338, 0.4952, 0.6677], ["O", 0.6544, 0.8588, 0.5465], ["P", 0.3965, 0.8861, 0.7662], ["O", 0.155, 0.6361, 0.2513], ["O", 0.0378, 0.1629, 0.4468], ["O", 0.7241, 0.3718, 0.0652], ["O", 0.6192, 0.2199, 0.5249], ["O", 0.9365, 0.6725, 0.2189], ["O", 0.9393, 0.3234, 0.3373], ["O", 0.3836, 0.6324, 0.8488], ["O", 0.687, 0.1833, 0.0158]]}, "run_times": ["r²SCAN and HSE06 on the channel's crystal in our DFT code (8 atoms): 8 s on 16 vCPUs (Intel Xeon).", "melt, quench and vibrations of the glass with PET-MAD, 6 runs (107 atoms): 2,508 to 2,619 s each on 4 vCPUs (AMD EPYC).", "r²SCAN relaxation of the glass in our DFT code, 6 runs (107 atoms): 429 to 899 s each on 16 vCPUs (AMD EPYC, Intel Xeon).", "levels of the glass in our DFT code, once with HSE06 and twice with dielectric-dependent PBE0, 6 runs (107 atoms): 278 to 500 s each on 16 vCPUs (AMD EPYC, Intel Xeon).", "melt and quench of the insulator on the channel with PET-MAD, 10 runs (280 atoms): 971 to 2,320 s each on 16 vCPUs (AMD EPYC).", "r²SCAN relaxation of the stack in our DFT code, 10 runs (376 atoms): 467 to 930 s each on 16 vCPUs (Intel Xeon)."]}